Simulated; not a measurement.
{"formula": "Sc2Ru5B2Sb", "space_group": "P4/mbm", "property": "plasma frequency and Fermi velocity", "method": {"name": "r²SCAN", "program": "The DFT code and BoltzTraP2 26.3.1", "known_error": "In our tests on 28 metals, its plasma frequencies missed the measured ones by 13% in the median and were mostly too high, most of all in the magnets Fe and FeSn, at 1.7 and 2.6 times the measured."}, "notes": ["BoltzTraP2 interpolated the bands from 539 irreducible k-points. The sums over the Fermi surface are at 300 K, without spin–orbit coupling. The plasma frequency is Drude's, unscreened. All electrons are taken to have one mean free path λ, which isn't calculated. Correlations that make electrons heavier are left out."], "structure": {"cell": {"a": 9.462, "c": 3.059}, "sites": [["Sc", "4g", 0.1738, 0.6738, 0], ["Ru", "2c", 0, 0.5, 0.5], ["Ru", "8j", 0.0724, 0.2196, 0.5], ["B", "4g", 0.3792, 0.8792, 0], ["Sb", "2a", 0, 0, 0]], "relaxed_in": "r²SCAN", "starting_structure": "a calculated one from the Alexandria database"}, "values": {"plasma_frequency_eV": 3.58, "rms_fermi_velocity_1e5_m_per_s": 3.63, "resistivity_times_mean_free_path_1e-16_ohm_m2": 16.2, "lowest_plasma_frequency_eV": 2.43, "highest_plasma_frequency_eV": 5.16, "resistivity_times_mean_free_path_along_best_axis_1e-16_ohm_m2": 8.8, "resistivity_times_mean_free_path_along_worst_axis_1e-16_ohm_m2": 28.1}, "ground_state": {"method": "r²SCAN", "program": "dft", "energy_above_hull_meV_per_atom": 33, "magnetic_order": "none"}, "notes_on_the_results": {"notes": ["The plasma frequency is 2.43 eV in the ab plane and 5.16 along c, with a root mean square of 3.58. On their own k-mesh, these sums have 0.51 states per eV and atom at the Fermi level.", "The resistivity times λ is 28.1 × 10⁻¹⁶ Ω m² in the ab plane and 8.80 along c, with a harmonic mean of 16.2."]}, "run_times": {"this_property": ["r²SCAN single point with band energies, 7 runs (20 atoms, 162 k-points): from 13 s (bands at 42 k-points) to 56 s (bands at 539 k-points) on 16 vCPUs, summing to 4.2 min.", "BoltzTraP2, band interpolation and Boltzmann transport, 4 runs (20 atoms, 13 bands): from 3 s (42 irreducible k-points) to 7 s (539 irreducible k-points) on 4 vCPUs (Intel Xeon), summing to 20 s.", "Together these used 68 vCPU-minutes."]}}